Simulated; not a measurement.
{"series": "Ions by the loss of OiPr from AlHₙ(OiPr), in the gas", "what_changes": "the number of H ligands, n", "about": "These values are gathered from the members' own records, and the series may have further members that aren't given here. A pair of members is compared in the methods that have both. The methods disagree on it if two put it in opposite orders, each by more than any stated margin, and it's otherwise too close to tell if one is within that margin. Signs are counted likewise. A percentage is null where the mean size is within the margin. Agreement between methods doesn't show that they're right.", "quantities": [{"quantity": "the threshold at 0 K of dissociative attachment, with the electron on what is lost, in eV", "methods_and_checks": ["A threshold is the least energy that an electron has to bring for the parts at rest, with no barrier or resonance calculated, and a negative one means that the step gives out energy. Single points in PySCF, in a triple-zeta basis with diffuse functions (quadruple zeta for CCSD(T)), on ωB97X-D3(BJ) structures, with a shared spin–orbit shift and, unless the value is vertical, zero-point energy. A member may never have been made. Each ion has the lowest form that any start reached. Other isomers weren't searched for, and may lie lower. Thresholds of attachment aren't checked against measurements."], "members": [{"member": "e⁻ + Al(OiPr) → Al + OiPr⁻", "ωB97M-V": 3.42, "PBE0-D3(BJ)": 3.24, "r²SCAN-D4": 3.21, "B2GP-PLYP-D3(BJ)": 3.36, "CCSD(T)": 3.33}, {"member": "e⁻ + AlH(OiPr) → AlH + OiPr⁻", "ωB97M-V": 1.59, "PBE0-D3(BJ)": 1.83, "r²SCAN-D4": 1.97, "B2GP-PLYP-D3(BJ)": 1.81, "CCSD(T)": 1.7}, {"member": "e⁻ + AlH2(OiPr) → AlH2 + OiPr⁻", "ωB97M-V": 3.32, "PBE0-D3(BJ)": 3.1, "r²SCAN-D4": 3.06, "B2GP-PLYP-D3(BJ)": 3.27, "CCSD(T)": 3.27}], "agreement": {"margin": 0.05, "all methods": {"on_each_member's_sign": {"agree": 3, "disagree": 0}, "on_each_pair's_order": {"agree": 3, "disagree": 0}}, "PBE0-D3(BJ) against ωB97M-V": {"on_each_member's_sign": {"agree": 3, "disagree": 0}, "on_each_pair's_order": {"agree": 3, "disagree": 0}, "mean_difference": -0.0533, "mean_absolute_difference_as_percent_of_the_mean_size": 7.7, "mean_absolute_difference_in_changes_between_members_as_percent_of_their_mean_size": 25.1}, "r²SCAN-D4 against ωB97M-V": {"on_each_member's_sign": {"agree": 3, "disagree": 0}, "on_each_pair's_order": {"agree": 3, "disagree": 0}, "mean_difference": -0.03, "mean_absolute_difference_as_percent_of_the_mean_size": 10.2, "mean_absolute_difference_in_changes_between_members_as_percent_of_their_mean_size": 35.0}, "B2GP-PLYP-D3(BJ) against ωB97M-V": {"on_each_member's_sign": {"agree": 3, "disagree": 0}, "on_each_pair's_order": {"agree": 3, "disagree": 0}, "mean_difference": 0.0367, "mean_absolute_difference_as_percent_of_the_mean_size": 4.0, "mean_absolute_difference_in_changes_between_members_as_percent_of_their_mean_size": 15.3}, "CCSD(T) against ωB97M-V": {"on_each_member's_sign": {"agree": 3, "disagree": 0}, "on_each_pair's_order": {"agree": 3, "disagree": 0}, "mean_difference": -0.01, "mean_absolute_difference_as_percent_of_the_mean_size": 3.0, "mean_absolute_difference_in_changes_between_members_as_percent_of_their_mean_size": 10.9}}}, {"quantity": "the threshold at 0 K of dissociative ionisation, in eV", "methods_and_checks": ["A threshold is the least energy that an electron has to bring for the parts at rest, with no barrier or resonance calculated, and a negative one means that the step gives out energy. Single points in PySCF, in a triple-zeta basis with diffuse functions (quadruple zeta for CCSD(T)), on ωB97X-D3(BJ) structures, with a shared spin–orbit shift and, unless the value is vertical, zero-point energy. A member may never have been made. Each ion has the lowest form that any start reached. Other isomers weren't searched for, and may lie lower. The check that follows covers only the members that are marked as within it. On 16 measured thresholds of dissociative ionisation (of halomethanes, three hydrides and three carbonyls), ωB97M-V is off by a mean of 0.25 eV (2.1%), which passes the limit of 3% that was set beforehand, as do its trends."], "members": [{"member": "e⁻ + Al(OiPr) → Al⁺ + OiPr + 2 e⁻", "ωB97M-V": 10.8, "PBE0-D3(BJ)": 10.96, "r²SCAN-D4": 11.04, "B2GP-PLYP-D3(BJ)": 11.02, "CCSD(T)": 11.13}, {"member": "e⁻ + AlH(OiPr) → AlH⁺ + OiPr + 2 e⁻", "ωB97M-V": 11.51, "PBE0-D3(BJ)": 11.59, "r²SCAN-D4": 11.65, "B2GP-PLYP-D3(BJ)": 11.69, "CCSD(T)": 11.81}, {"member": "e⁻ + AlH2(OiPr) → AlH2⁺ + OiPr + 2 e⁻", "ωB97M-V": 12.01, "PBE0-D3(BJ)": 11.94, "r²SCAN-D4": 12.01, "B2GP-PLYP-D3(BJ)": 12.1, "CCSD(T)": 12.19}], "agreement": {"margin": 0.05, "all methods": {"on_each_member's_sign": {"agree": 3, "disagree": 0}, "on_each_pair's_order": {"agree": 3, "disagree": 0}}, "PBE0-D3(BJ) against ωB97M-V": {"on_each_member's_sign": {"agree": 3, "disagree": 0}, "on_each_pair's_order": {"agree": 3, "disagree": 0}, "mean_difference": 0.0567, "mean_absolute_difference_as_percent_of_the_mean_size": 0.9, "mean_absolute_difference_in_changes_between_members_as_percent_of_their_mean_size": 19.0}, "r²SCAN-D4 against ωB97M-V": {"on_each_member's_sign": {"agree": 3, "disagree": 0}, "on_each_pair's_order": {"agree": 3, "disagree": 0}, "mean_difference": 0.127, "mean_absolute_difference_as_percent_of_the_mean_size": 1.1, "mean_absolute_difference_in_changes_between_members_as_percent_of_their_mean_size": 19.8}, "B2GP-PLYP-D3(BJ) against ωB97M-V": {"on_each_member's_sign": {"agree": 3, "disagree": 0}, "on_each_pair's_order": {"agree": 3, "disagree": 0}, "mean_difference": 0.163, "mean_absolute_difference_as_percent_of_the_mean_size": 1.4, "mean_absolute_difference_in_changes_between_members_as_percent_of_their_mean_size": 10.7}, "CCSD(T) against ωB97M-V": {"on_each_member's_sign": {"agree": 3, "disagree": 0}, "on_each_pair's_order": {"agree": 3, "disagree": 0}, "mean_difference": 0.27, "mean_absolute_difference_as_percent_of_the_mean_size": 2.4, "mean_absolute_difference_in_changes_between_members_as_percent_of_their_mean_size": 12.4}}}, {"quantity": "the threshold at 0 K of dissociative attachment, with the electron on what remains, in eV", "methods_and_checks": ["A threshold is the least energy that an electron has to bring for the parts at rest, with no barrier or resonance calculated, and a negative one means that the step gives out energy. Single points in PySCF, in a triple-zeta basis with diffuse functions (quadruple zeta for CCSD(T)), on ωB97X-D3(BJ) structures, with a shared spin–orbit shift and, unless the value is vertical, zero-point energy. A member may never have been made. Each ion has the lowest form that any start reached. Other isomers weren't searched for, and may lie lower. Thresholds of attachment aren't checked against measurements."], "members": [{"member": "e⁻ + Al(OiPr) → Al⁻ + OiPr", "ωB97M-V": 4.82, "PBE0-D3(BJ)": 4.37, "r²SCAN-D4": 4.29, "B2GP-PLYP-D3(BJ)": 4.83, "CCSD(T)": 4.73}, {"member": "e⁻ + AlH(OiPr) → AlH⁻ + OiPr", "ωB97M-V": 3.26, "PBE0-D3(BJ)": 3.13, "r²SCAN-D4": 3.21, "B2GP-PLYP-D3(BJ)": 3.47, "CCSD(T)": 3.32}, {"member": "e⁻ + AlH2(OiPr) → AlH2⁻ + OiPr", "ωB97M-V": 3.93, "PBE0-D3(BJ)": 3.73, "r²SCAN-D4": 3.8, "B2GP-PLYP-D3(BJ)": 4.12, "CCSD(T)": 3.98}], "agreement": {"margin": 0.05, "all methods": {"on_each_member's_sign": {"agree": 3, "disagree": 0}, "on_each_pair's_order": {"agree": 3, "disagree": 0}}, "PBE0-D3(BJ) against ωB97M-V": {"on_each_member's_sign": {"agree": 3, "disagree": 0}, "on_each_pair's_order": {"agree": 3, "disagree": 0}, "mean_difference": -0.26, "mean_absolute_difference_as_percent_of_the_mean_size": 6.5, "mean_absolute_difference_in_changes_between_members_as_percent_of_their_mean_size": 20.5}, "r²SCAN-D4 against ωB97M-V": {"on_each_member's_sign": {"agree": 3, "disagree": 0}, "on_each_pair's_order": {"agree": 3, "disagree": 0}, "mean_difference": -0.237, "mean_absolute_difference_as_percent_of_the_mean_size": 5.9, "mean_absolute_difference_in_changes_between_members_as_percent_of_their_mean_size": 30.8}, "B2GP-PLYP-D3(BJ) against ωB97M-V": {"on_each_member's_sign": {"agree": 3, "disagree": 0}, "on_each_pair's_order": {"agree": 3, "disagree": 0}, "mean_difference": 0.137, "mean_absolute_difference_as_percent_of_the_mean_size": 3.4, "mean_absolute_difference_in_changes_between_members_as_percent_of_their_mean_size": 12.8}, "CCSD(T) against ωB97M-V": {"on_each_member's_sign": {"agree": 3, "disagree": 0}, "on_each_pair's_order": {"agree": 3, "disagree": 0}, "mean_difference": 0.00667, "mean_absolute_difference_as_percent_of_the_mean_size": 1.7, "mean_absolute_difference_in_changes_between_members_as_percent_of_their_mean_size": 9.6}}}]}